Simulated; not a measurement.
{"formula": "La2NiZn", "space_group": "P2_1/m", "property": "electric field gradients and quadrupole couplings", "method": {"name": "r²SCAN", "program": "our DFT code", "known_error": "In our tests on 74 crystals, 83 quadrupole couplings of various elements lay typically 10% from the measured ones, and within 25% four times in five, though small ones can be far off."}, "notes": ["The gradients are for atoms at rest. Vzz is the tensor's principal value of largest size. A coupling is the size of eQVzz/h, for the isotope's tabulated quadrupole moment Q (Stone, IAEA, INDC(NDS)-0833, 2021). A site's number counts its element's sites in the structure's order.", "The gradient at Ni is less sure than the known error says. In our repeats of gradients over 0.3 × 10²¹ V/m² that passed our other checks, our DFT code's and VASP's sizes differed by over a quarter at 17 of 48 sites of Ni and 12 of 44 of Ir, against 4% of all others."], "caution": "Some of these results are doubtful; see the notes after them.", "values": {"sites": {"La1": {"Vzz_1e21_V_per_m2": -9.03, "asymmetry": 0.91, "Vzz_axis": "along b", "isotope": "139La", "quadrupole_coupling_size_MHz": 45.0, "highest_NQR_line_MHz": 8.78}, "La2": {"Vzz_1e21_V_per_m2": 10.7, "asymmetry": 0.48, "Vzz_axis": "towards a neighbouring Ni", "isotope": "139La", "quadrupole_coupling_size_MHz": 53.4, "highest_NQR_line_MHz": 11.2}, "Ni": {"Vzz_1e21_V_per_m2": -7.67, "asymmetry": 0.91, "isotope": "61Ni", "quadrupole_coupling_size_MHz": 30.0, "highest_NQR_line_MHz": 17.0}, "Zn": {"Vzz_1e21_V_per_m2": 6.86, "asymmetry": 0.58, "isotope": "67Zn", "quadrupole_coupling_size_MHz": 20.2, "highest_NQR_line_MHz": 5.74}}}, "structure": {"cell": {"a": 6.112, "b": 4.622, "c": 7.676, "beta": 110.38}, "sites": [["La", "2e", 0.2162, 0.25, 0.44], ["La", "2e", 0.2472, 0.25, 0.9287], ["Ni", "2e", 0.5579, 0.25, 0.2736], ["Zn", "2e", 0.6594, 0.25, 0.78]], "relaxed_in": "r²SCAN", "starting_structure": "a calculated one from the Alexandria database"}, "ground_state": {"method": "r²SCAN", "program": "our DFT code", "energy_above_hull_meV_per_atom": 19, "magnetic_order": "none"}, "notes_on_the_results": {"notes": ["At Ni and Zn, a coarser mesh of k-points may change the gradient by up to a quarter, or by 0.04 × 10²¹ V/m² where it is small.", "Where the asymmetry is near 1, Vzz's sign and axis say little."]}, "run_times": {"this_property": ["Our DFT code, r²SCAN single point with electric field gradients, 2 runs (8 atoms): 21 s (882 k-points) and 45 s (2,002 k-points) on 16 vCPUs (AMD EPYC)."]}}